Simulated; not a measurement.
{"formula": "SrAl12O19", "space_group": "P6_3mc", "property": "Pockels effect", "method": {"name": "r²SCAN perturbation theory for χ⁽²⁾, the Raman tensors, the Born charges and the vibrations at Γ, in a clamped cell at 0 K and at low optical frequency", "program": "The DFT code, with our own scripts for combining those by Veithen, Gonze and Ghosez's formula", "known_error": "In our tests on ten bulk crystals with gaps over 1.5 eV in r²SCAN, a main entry was typically 16% from the measured one and 0.6 to 1.3 times it, but three or four times off against films of AlN and GaN, and other entries were rougher."}, "notes": ["r is in Voigt's notation, with x along a and z along c. Symmetry gives the entries that aren't listed, and all change sign in the inverted crystal.", "Each largest value is over all polarisations of the light and directions of the field. The field's sense, which isn't given, is the one that makes r positive, and its parts' signs follow that.", "A field E changes the refractive index n by −n³rE/2.", "The remaining notes are on the crystal's structure and ground state.", "The gap in r²SCAN is typically 20 to 30% too narrow, by our tests."], "values": {"largest_r_pm_per_V": 1.23, "largest_n3r_pm_per_V": 6.61, "largest_n3r_over_the_permittivity_along_the_field_pm_per_V": 0.53, "of_the_largest_r": {"light_polarised": "along c", "field": "along c", "electrons_part_pm_per_V": 0.06, "ions_part_pm_per_V": 1.17, "clamped_permittivity_along_the_field": 12.4, "vibrations_that_give_most": [{"frequency_cm-1": 191, "part_pm_per_V": 1.32, "kinetic_energy": "66% on Al, 23% on O and 12% on Sr"}]}, "r_pm_per_V": {"r33": 1.23, "r51": -0.15, "r13": 0.08}, "electrons_parts_pm_per_V": {"r33": 0.06, "r51": -0.03, "r13": -0.03}, "ions_parts_pm_per_V": {"r33": 1.17, "r51": -0.12, "r13": 0.11}, "refractive_indices_for_light_polarised": {"across c": 1.757, "along c": 1.751}}, "measured": ["Measured on SrAl12O19 (P63/mmc): refractive index 1.702 (at 589 nm, in the basal plane).", "Measured on SrAl12O19 (P63/mmc): refractive index 1.694 (at 589 nm, along c)."], "structure": {"cell": {"a": 5.567, "c": 22.023}, "sites": [["Sr", "2b", "1/3", "2/3", 0.0002], ["Al", "2a", 0, 0, 0.0132], ["Al", "2a", 0, 0, 0.2527], ["Al", "2b", "1/3", "2/3", 0.2807], ["Al", "2b", "1/3", "2/3", 0.4433], ["Al", "2b", "1/3", "2/3", 0.5621], ["Al", "2b", "1/3", "2/3", 0.7245], ["Al", "6c", 0.1676, 0.8324, 0.8612], ["Al", "6c", 0.1693, 0.8307, 0.1445], ["O", "2a", 0, 0, 0.1027], ["O", "2a", 0, 0, 0.3989], ["O", "2b", "1/3", "2/3", 0.1981], ["O", "2b", "1/3", "2/3", 0.8068], ["O", "6c", 0.1546, 0.8454, 0.7001], ["O", "6c", 0.1555, 0.8445, 0.3035], ["O", "6c", 0.1809, 0.8191, 0.5036], ["O", "6c", 0.4976, 0.5024, 0.1047], ["O", "6c", 0.4979, 0.5021, 0.9007]], "relaxed_in": "r²SCAN", "starting_structure": "a calculated one from the Alexandria database"}, "ground_state": {"method": "r²SCAN", "program": "dft", "energy_above_hull_meV_per_atom": 0, "magnetic_order": "none"}, "notes_on_the_results": {"notes": ["The electrons' response keeps r²SCAN's own gap, which is about 5.5 eV on its k-mesh, though a mesh can miss the band edges. The cell is clamped, as above its acoustic resonances, so the part that a piezoelectric strain adds is left out.", "The product n³r is largest for about the same light and field as r.", "The ratio of n³r to the clamped permittivity along the field is largest for about the same light and field as r."]}, "run_times": {"this_property": ["r²SCAN DFPT Raman tensors and χ⁽²⁾ with their ground state (64 atoms, 9 k-points, 16-point k-mesh for the density and further k-points of its own for the field's response): 2.8 min on 16 vCPUs (Intel Xeon).", "r²SCAN DFPT Γ-point phonons, permittivity and Born charges with their ground state (64 atoms, 16 k-points, further k-points of its own for the field's response): 2.2 min on 16 vCPUs (AMD EPYC).", "Together these used 79 vCPU-minutes."]}}